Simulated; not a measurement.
{"formula": "HgCd4S5", "space_group": "R3m", "property": "Raman spectrum", "method": {"name": "harmonic modes at Γ, from force constants by displacements in r²SCAN+rVV10, and Born charges and Raman tensors by perturbation theory in r²SCAN, with Placzek's formula for a powder's areas at 532 nm and 300 K, off resonance", "program": "The DFT code, with our own scripts for the modes, their symmetries and their areas", "known_error": "In our tests on 40 insulators, half of 110 measured Raman lines were met within 1.4%, and nine in ten within 7%; the line of largest area was the one that is measured strongest in 8 of 10 crystals (whose spectra we took from memory), and no efficiency was set against a measured one."}, "notes": ["Strongest means of largest area. Widths aren't calculated, and a narrow line may stand taller.", "Only a few kinds of bond are examined in naming a mode's motion, so it may also stretch others.", "Polar modes are given at their transverse frequencies, with only the Raman area that is scattered within about 15 cm⁻¹ of those. Their longitudinal and oblique waves scatter at other frequencies, and are left out of the lines, the total and the shares.", "The values leave out spin–orbit coupling.", "The remaining notes are on the crystal's structure and ground state.", "Without spin–orbit coupling, a narrow gap in r²SCAN+rVV10 of a compound of Sb, Te, Hg or Tl can be too wide as well as too narrow."], "caution": "Some of these results are doubtful; see the notes after them.", "structure": {"cell": {"a": 4.144, "c": 50.699}, "sites": [["Hg", "3a", 0, 0, 0], ["Cd", "3a", 0, 0, 0.1997], ["Cd", "3a", 0, 0, 0.3999], ["Cd", "3a", 0, 0, 0.5995], ["Cd", "3a", 0, 0, 0.7999], ["S", "3a", 0, 0, 0.0503], ["S", "3a", 0, 0, 0.2497], ["S", "3a", 0, 0, 0.45], ["S", "3a", 0, 0, 0.6494], ["S", "3a", 0, 0, 0.8499]], "relaxed_in": "r²SCAN+rVV10", "starting_structure": "a calculated one from the Alexandria database"}, "values": {"lines_allowed_by_symmetry": 18, "strongest_line_cm-1": 197, "strongest_line_percent_of_area": 43, "strongest_line_efficiency_1e-9_per_cm_per_sr": 440, "total_efficiency_1e-9_per_cm_per_sr": 1000, "lines": [{"frequency_cm-1": 20, "symmetry": "E", "area_percent_of_strongest": null, "kinetic_energy_and_motion": "Hg 61%, Cd 26%"}, {"frequency_cm-1": 27, "symmetry": "E", "area_percent_of_strongest": null, "kinetic_energy_and_motion": "Cd 79%, S 20%"}, {"frequency_cm-1": 32, "symmetry": "E", "area_percent_of_strongest": null, "kinetic_energy_and_motion": "Cd 79%, S 18%"}, {"frequency_cm-1": 38, "symmetry": "E", "area_percent_of_strongest": null, "kinetic_energy_and_motion": "Cd 83%, S 17%"}, {"frequency_cm-1": 70, "symmetry": "A1", "area_percent_of_strongest": 17, "kinetic_energy_and_motion": "Hg 52%, Cd 36%"}, {"frequency_cm-1": 83, "symmetry": "A1", "area_percent_of_strongest": 2, "kinetic_energy_and_motion": "Cd 84%, S 16%"}, {"frequency_cm-1": 115, "symmetry": "A1", "area_percent_of_strongest": 16, "kinetic_energy_and_motion": "Cd 75%, Hg 18%"}, {"frequency_cm-1": 130, "symmetry": "A1", "area_percent_of_strongest": "<1", "kinetic_energy_and_motion": "Cd 95%"}, {"frequency_cm-1": 197, "symmetry": "E", "area_percent_of_strongest": 100, "kinetic_energy_and_motion": "S 89%; stretches Hg–S"}, {"frequency_cm-1": 222, "symmetry": "A1", "area_percent_of_strongest": 34, "kinetic_energy_and_motion": "S 79%, Cd 19%; stretches Cd–S"}, {"frequency_cm-1": 236, "symmetry": "E", "area_percent_of_strongest": 21, "kinetic_energy_and_motion": "S 79%, Cd 21%; stretches Cd–S"}, {"frequency_cm-1": 242, "symmetry": "E", "area_percent_of_strongest": "<1", "kinetic_energy_and_motion": "S 80%, Cd 20%; stretches Cd–S"}, {"frequency_cm-1": 249, "symmetry": "E", "area_percent_of_strongest": 3, "kinetic_energy_and_motion": "S 82%, Cd 17%; stretches Cd–S"}, {"frequency_cm-1": 252, "symmetry": "E", "area_percent_of_strongest": "<1", "kinetic_energy_and_motion": "S 83%, Cd 17%; stretches Cd–S"}, {"frequency_cm-1": 286, "symmetry": "A1", "area_percent_of_strongest": 12, "kinetic_energy_and_motion": "S 88%; stretches Cd–S"}, {"frequency_cm-1": 295, "symmetry": "A1", "area_percent_of_strongest": 22, "kinetic_energy_and_motion": "S 85%; stretches Cd–S"}, {"frequency_cm-1": 299, "symmetry": "A1", "area_percent_of_strongest": 3, "kinetic_energy_and_motion": "S 93%; stretches Cd–S"}, {"frequency_cm-1": 299, "symmetry": "A1", "area_percent_of_strongest": 1, "kinetic_energy_and_motion": "S 94%; stretches Cd–S"}], "optical_modes_by_where_symmetry_allows_them": {"Raman and infrared": "9A1 + 9E"}, "mean_electronic_permittivity": 6.19}, "ground_state": {"method": "r²SCAN+rVV10", "program": "dft", "energy_above_hull_meV_per_atom": 12, "magnetic_order": "none"}, "notes_on_the_results": {"notes": ["Its lines under 50 cm⁻¹ aren't counted among the strongest, in the shares or in the efficiencies. They lie close to the laser's own line, and their areas go nearly as the inverse square of an unsure frequency. As calculated, and in percent of the strongest line above 50 cm⁻¹, those areas are 190 at 20, 17 at 27, 25 at 32 and 2 at 38 cm⁻¹.", "For the three strongest lines above 50 cm⁻¹, the sites with at least 15% of the kinetic energy are: S4 (85%) in the E line at 197 cm⁻¹; S1 (26%) and S4 (18%) in the A1 line at 222 cm⁻¹; S4 (33%), S3 (23%) and S1 (15%) in the A1 line at 295 cm⁻¹. An element's sites are numbered in the structure's order.", "With a least direct gap of only 0.92 eV in r²SCAN+rVV10, the Raman strengths are rough, and in our test a gap of 1.2 eV gave ZnO the wrong strongest line. They grow fast as a gap narrows, so any error in the gap shows in them, and a laser of 2.33 eV that is near the real gap, or above it, gives other strengths, by resonance.", "A separate calculation of its harmonic spectrum, by frozen waves, found no imaginary mode at its own wavevectors."]}, "run_times": {"this_property": ["r²SCAN+rVV10 finite-difference Γ-point phonons with their ground state (10 atoms, 121 k-points): 62 s on 16 vCPUs (AMD EPYC).", "r²SCAN DFPT permittivity and Born charges with their ground state (10 atoms, 121 k-points, 1,323-point k-mesh for the density and further k-points of its own for the field's response): 2.7 min on 16 vCPUs (Intel Xeon).", "r²SCAN DFPT Raman tensors and χ⁽²⁾ with their ground state (10 atoms, 49 k-points, 784-point k-mesh for the density and further k-points of its own for the field's response): 15 min on 16 vCPUs (AMD EPYC).", "Together these used 5.1 vCPU-hours."]}}